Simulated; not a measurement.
{"formula": "CeRuAl", "space_group": "Pnma", "property": "electric field gradients and quadrupole couplings", "method": {"name": "r²SCAN", "program": "dft", "known_error": "In our tests on 74 crystals, 83 quadrupole couplings of various elements lay typically 10% from the measured ones, and within 25% four times in five, though small ones can be far off."}, "notes": ["The gradients are for atoms at rest. Vzz is the tensor's principal value of largest size. A coupling is the size of eQVzz/h, for the isotope's tabulated quadrupole moment Q (Stone, IAEA, INDC(NDS)-0833, 2021). A site's number counts its element's sites in the structure's order.", "Spin–orbit coupling is left out, which can move the gradients at and beside Ce. In our tests it moved some heavy elements' by next to nothing, and Bi's in Bi₂Se₃ by over half.", "The remaining notes are on the crystal's structure and ground state.", "r²SCAN leaves the 4f electron of trivalent Ce at the Fermi level, which can make an insulator a metal. A partly filled 4f shell has several states in r²SCAN, and a calculation can end in one that is up to 0.1 eV per atom above the lowest."], "caution": "Some of these results are doubtful; see the notes after them.", "values": {"sites": {"Ce1": {"Vzz_1e21_V_per_m2": null}, "Ce2": {"Vzz_1e21_V_per_m2": null}, "Ru1": {"Vzz_1e21_V_per_m2": 18.4, "asymmetry": 0.66, "isotope": "101Ru", "quadrupole_coupling_size_MHz": 204, "highest_NQR_line_MHz": 57.2}, "Ru2": {"Vzz_1e21_V_per_m2": 18.9, "asymmetry": 0.83, "isotope": "101Ru", "quadrupole_coupling_size_MHz": 210, "highest_NQR_line_MHz": 57.1}, "Al1": {"Vzz_1e21_V_per_m2": 0.94, "asymmetry": 0.8, "Vzz_axis": "at 80° to its shortest bond (to Ru)", "isotope": "27Al", "quadrupole_coupling_size_MHz": 3.32, "highest_NQR_line_MHz": 0.908}, "Al2": {"Vzz_1e21_V_per_m2": -0.93, "asymmetry": 0.04, "Vzz_axis": "at 51° to its shortest bond (to Ru)", "isotope": "27Al", "quadrupole_coupling_size_MHz": 3.28, "highest_NQR_line_MHz": 0.984}}}, "structure": {"cell": {"a": 7.457, "b": 4.014, "c": 15.554}, "sites": [["Ce", "4c", 0.0553, 0.25, 0.2177], ["Ce", "4c", 0.1744, 0.25, 0.4383], ["Ru", "4c", 0.2275, 0.25, 0.0696], ["Ru", "4c", 0.2716, 0.25, 0.828], ["Al", "4c", 0.1305, 0.25, 0.6537], ["Al", "4c", 0.4978, 0.25, 0.5619]], "relaxed_in": "r²SCAN", "starting_structure": "a calculated one from the Materials Project"}, "ground_state": {"method": "r²SCAN", "program": "dft", "energy_above_hull_meV_per_atom": 43, "magnetic_order": "none"}, "notes_on_the_results": {"notes": ["In 10²¹ V/m², Vzz comes out as −12.2 (asymmetry 0.73) at Ce1 and −15.7 (asymmetry 0.27) at Ce2. That isn't given as a value, since the f shell may be partly filled, and this calculation can't be relied on for which of its orbitals are filled.", "By Löwdin's projections, Al1's p orbital along the axis of Vzz holds 0.69 electrons, and the two across it 0.70 each on average; Al2's p orbital along the axis of Vzz holds 0.73 electrons, and the two across it 0.69 each on average. These counts move charge from anions to cations, so they compare only between sites with like neighbours, and to about 0.03 electron. In our tests an imbalance of under 0.2 electron followed the gradient poorly.", "At Ru1 and Ru2, a coarser mesh of k-points may change the gradient by up to a quarter, or by 0.04 × 10²¹ V/m² where it is small.", "Where the asymmetry is near 1, Vzz's sign and axis say little.", "The remaining notes are on the crystal's structure and ground state.", "The crystal lies 43 meV per atom above another structure of this formula, one built by analogy with a form of CePtAl, in space group Pnma too but with its atoms arranged differently."]}, "run_times": {"this_property": ["r²SCAN single point with electric field gradients, 2 runs (24 atoms): 2.0 min (216 k-points) and 3.7 min (396 k-points) on 16 vCPUs (AMD EPYC).", "r²SCAN single point (24 atoms, 216 k-points): 1.9 min on 16 vCPUs (AMD EPYC).", "Together these used 2.0 vCPU-hours."]}}